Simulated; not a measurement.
{"formula": "Hf2S", "space_group": "P-3m1", "property": "electron–phonon coupling and superconductivity", "method": {"name": "Harmonic phonons and their coupling to the electrons by linear response in r²SCAN, without spin–orbit coupling, and then the isotropic Eliashberg equations, with an assumed μ* of 0.13, the conventional value (arXiv:cond-mat/9604124), which we take at the phonons' root mean square energy", "program": "dft", "known_error": "In our tests on 39 superconductors it gave 0.3 to 5.5 times the measured transition temperature, and typically 1.3 times, on 20 its λ was typically 1.5 times the value inferred from experiment, and a few metals that hardly superconduct, or don't, got transitions of up to 12 K."}, "notes": ["The mesh of phonons stands for a supercell 13 Å wide. The electrons' smearing of 0.4 eV, with which the phonons were calculated, can hide a weak charge-density wave. For the sums over the Fermi surface, the phonons and their coupling were interpolated onto a much denser mesh.", "With an eighth of the points on the mesh for the Fermi surface, λ comes out within 1%. The full mesh's density of states is within 3% of the converged one. The phonons' own mesh wasn't refined. At q = (0, 0, 0.5) and q = (0.5, 0, 0.5) in the reciprocal axes of the cell that is given, where a distortion would double the primitive cell, the phonons are merely interpolated, so an instability there could be missed.", "A transition temperature of zero means that none was found down to 0.1 K."], "caution": "Some of these results are doubtful; see the notes after them.", "values": {"electron_phonon_coupling_lambda": 0.21, "lambda_by_the_element_that_moves": {"Hf": 0.18, "S": 0.03}, "three_lowest_branches_share_of_lambda_percent": 42, "most_strongly_coupled_share_of_the_zone_that_gives_half_of_lambda_percent": 27, "superconducting_temperature_K": 0.0, "superconducting_temperature_at_other_mu_star_K": {"0.10": 0, "0.16": 0}, "superconducting_temperature_anisotropic_K": 0.0, "sommerfeld_coefficient_with_phonon_enhancement_mJ_per_K2_per_mol_of_formula_units": 2.0, "states_of_both_spins_at_fermi_level_per_eV_per_atom": 0.23, "plasma_energy_eV": 3.5, "root_mean_square_fermi_speed_1e6_m_per_s": 0.62, "coupling_weighted_logarithmic_mean_phonon_energy_meV": 14, "coupling_weighted_root_mean_square_phonon_energy_meV": 19, "lambda_times_mean_square_phonon_energy_meV2": 74, "phonon_energy_below_which_half_of_lambda_lies_meV": 14, "highest_phonon_energy_meV": 43}, "structure": {"cell": {"a": 3.429, "c": 5.688}, "sites": [["Hf", "2d", "1/3", "2/3", 0.294], ["S", "1a", 0, 0, 0]], "relaxed_in": "r²SCAN", "starting_structure": "a calculated one from the Alexandria database"}, "ground_state": {"method": "r²SCAN", "program": "dft", "energy_above_hull_meV_per_atom": 30, "magnetic_order": "none"}, "notes_on_the_results": {"notes": ["The density of states is averaged over much less than 0.1 eV, and a mean over that range differs from it.", "The remaining notes are on the crystal's structure and ground state.", "The crystal lies 30 meV per atom above another structure of this formula, one from the Materials Project in space group P6_3/mmc."]}, "run_times": {"this_property": ["r²SCAN single point (3 atoms, 196 k-points): 5 s on 4 vCPUs (Intel Xeon Platinum 8259CL).", "r²SCAN relaxation, 2 runs (3 atoms, 3 steps): 6 s (847 k-points) and 14 s (4,356 k-points) on 4 vCPUs.", "r²SCAN DFPT electron–phonon coupling with its ground state, Boltzmann resistivity and Eliashberg equations (3 atoms, 972 k-points, 36-point q-mesh, 18,432-point fine k- and q-mesh): 12 min on 60 vCPUs (Intel Xeon).", "Together these used 12 vCPU-hours."]}}